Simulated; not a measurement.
{"film": "amorphous In–Ga–Zn oxide (In:Ga:Zn = 2:3:1)", "atoms_in_a_cell": {"In": 24, "Ga": 36, "Zn": 12, "O": 102}, "method": "Plane-wave PAW calculations in our DFT code, on periodic amorphous cells of about 72 metal atoms, which a learned potential quenched and r²SCAN relaxed. The other methods are single points there, and the nuclei are at rest. DD-PBE0 has 1/ε∞ of exact exchange, and HISS is a double range-separated hybrid. DD-RSH-CAM has Thomas and Fermi's range here, counting the d shells, which isn't fitted to ε(q) as the published method's is. In the gaps that share is 0.282 and that range 1.29 Å⁻¹, while for ε∞ DD-PBE0's share is 1.11 over r²SCAN's ε∞ of the cell. The structures are from the one k-point (¼, ¼, ¼), and the levels and masses from a 2×2×2 mesh that includes Γ. Permittivities are by perturbation theory, with the field on a shifted 2×2×2 mesh. The middle of the smooth cutoff is at 540 eV, or 510 in the hybrids and 570 in TASK, and the ageing's trials were at 330.", "film's_making": "The film is modelled by 8 cubic, periodic and stoichiometric cells of 174 atoms, with no surface and no hydrogen of their own. A learned potential cooled each from a melt, at 10 K/ps from 1,900 to 700 K, at no pressure. r²SCAN relaxed the cells to zero pressure, though a cube keeps a shear stress of about 1 GPa, and aged them: it put a vacancy (neutral, and +2) or a proton at each O, or a hydride beside each metal atom, relaxed, undid that and relaxed again, and kept any form that was over 0.04 eV lower with no O–O or metal–metal bond. A wider search can still find lower ones. A sputtered or ALD film isn't made so, and its structure may differ.", "definitions": "The gap is from the highest filled level to the lowest empty one. The former is a localised tail state, so it isn't a Tauc gap. An edge's zero is the electrostatic potential within 0.5 Å of the O nuclei, less the free atom's, as a mean. It depends on the PAW datasets, so only changes between films in one method mean anything. Those aren't band offsets, since the zero moves with O's neighbours, as a core level does. The mass is the mean of three at the conduction band's minimum, with no carriers. The ions' part is harmonic and at fixed strain, and one soft mode can raise it greatly, so a film's is its cells' median. A metal atom is bonded to each O within 2.65 Å for In, 2.4 for Ga and 2.5 for Zn. The number of atoms that a state is spread over is the inverse of the sum of their shares' squares. Bragg strength is the mean of the three largest |⟨exp(ik·r)⟩|², and crystal-like atoms are counted by Steinhardt's q₆, each for the more ordered of the cations and the anions. A cell that passed 0.35 or 25% was dropped.", "known_errors": "In one cell of InGaZnO₄, Γ alone gave gaps within 0.05 eV (1.1%) of this mesh's in r²SCAN, TASK, HSE06, PBE0, DD-RSH-CAM and G₀W₀, and finer meshes raised r²SCAN's ε∞ by 0.4%. G₀W₀'s gap there, at Γ, was 21% wider from HSE06 than from r²SCAN. Before any ageing, eight cells of InGaZnO₄ that were three times as large had mean gaps at Γ 11 ± 4% narrower in r²SCAN and 7 ± 2% in HSE06 than eight of this size (with standard errors). So the gap isn't converged in size, probably since a larger cell holds a deeper tail state. In r²SCAN those cells were 1.3 ± 0.8% denser, and their mean bonds 0.1 to 0.2% longer. For ten cells drawn at random across the films, r²SCAN in VASP (at 600 eV, with its own PAW datasets) gave gaps at Γ 1.2 to 2.7% narrower than our DFT code's, and pressures of 0.8 to 1.1 GPa, which our DFT code's stiffnesses turn into 0.8 to 1.2% more volume. With harder datasets, at 750 eV and Γ alone, one of them had −0.6 GPa.", "lab_check": "Against measured films, r²SCAN's densities of InGaZnO₄, In₂O₃ and Ga₂O₃ were 2.3% off and the peaks of six bond lengths 0.9% (root mean squares), within our bars of 5 and 2%. Ten measured gaps, of eight compositions from In:Ga:Zn 1:0:1 to Ga₂O₃, were compared with the nearest of ours. On average HSE06's were 21% too narrow, which misses our bar of 15%, r²SCAN's 56%, TASK's 25% and those of G₀W₀ on r²SCAN 6%, while HISS's were 8% too wide, DD-PBE0's 9% and DD-RSH-CAM's 34%. A measured gap is an extrapolated onset, which leaves out the tail states that set these. HSE06's changes with composition were off by 18% of the measured changes (0.14 eV), within our bar of 50%. With no bar set, for InGaZnO₄ and Ga₂O₃ the root of DD-PBE0's ε∞ was 3 to 5% under the refractive index at 620 to 980 nm, and that ε∞ with the ions' part was 1 and 10% over the static permittivity. The masses and edges weren't checked.", "network_in_r²SCAN": {"percent_of_atoms_by_their_number_of_bonds": {"In": {"4": 4, "5": 42, "6": 54, "7": 1}, "Ga": {"4": 65, "5": 34, "6": 1}, "Zn": {"3": 2, "4": 66, "5": 31, "6": 1}, "O": {"2": 1, "3": 64, "4": 35, "5": 0}}, "bonds'_quartiles_Å": {"In–O": [2.104, 2.152, 2.225], "Ga–O": [1.841, 1.871, 1.916], "Zn–O": [1.951, 1.995, 2.08]}, "percent_of_linked_polyhedra_that_share": {"a corner": 82, "an edge": 18, "a face": 0}, "radius_of_a_cell's_widest_void_to_the_nuclei_Å": 2.6, "Bragg_strength": 0.15, "percent_of_crystal-like_atoms": 2, "mean_Bader_charges_e": {"In": 1.96, "Ga": 1.95, "Zn": 1.32, "O": -1.31}}, "edge_states_in_HSE06": {"highest_filled": {"atoms_that_it_is_spread_over": 8, "percent_on": {"In": 2, "Ga": 2, "Zn": 7, "O": 89}}, "lowest_empty": {"atoms_that_it_is_spread_over": 149, "percent_on": {"In": 23, "Ga": 18, "Zn": 7, "O": 52}}}, "warnings_on_these_values": ["permittivities: soft_polar_mode (in 7 of 8 cells)"], "values": {"gap, in eV": {"mean": {"r²SCAN": 1.55, "TASK": 2.56, "HSE06": 2.67, "HISS": 3.62, "DD-PBE0": 3.68, "DD-RSH-CAM": 4.45, "G₀W₀ on r²SCAN": 3.14}, "standard_deviation_over_cells": {"r²SCAN": 0.12, "TASK": 0.13, "HSE06": 0.11, "HISS": 0.11, "DD-PBE0": 0.11, "DD-RSH-CAM": 0.11, "G₀W₀ on r²SCAN": 0.11}}, "valence edge against a reference at the O atoms, in eV": {"mean": {"r²SCAN": -10.18, "TASK": -10.69, "HSE06": -11.0, "HISS": -12.03, "DD-PBE0": -11.64, "DD-RSH-CAM": -12.43}, "standard_deviation_over_cells": {"r²SCAN": 0.13, "TASK": 0.15, "HSE06": 0.12, "HISS": 0.13, "DD-PBE0": 0.12, "DD-RSH-CAM": 0.11}}, "conduction edge against a reference at the O atoms, in eV": {"mean": {"r²SCAN": -8.62, "TASK": -8.13, "HSE06": -8.33, "HISS": -8.41, "DD-PBE0": -7.96, "DD-RSH-CAM": -7.97}, "standard_deviation_over_cells": {"r²SCAN": 0.04, "TASK": 0.06, "HSE06": 0.05, "HISS": 0.05, "DD-PBE0": 0.05, "DD-RSH-CAM": 0.05}}, "electron's effective mass, in m₀": {"mean": {"r²SCAN": 0.246, "TASK": 0.302, "HSE06": 0.268}, "standard_deviation_over_cells": {"r²SCAN": 0.006, "TASK": 0.007, "HSE06": 0.006}}, "optical permittivity ε∞": {"mean": {"r²SCAN": 3.91, "DD-PBE0": 3.55}, "standard_deviation_over_cells": {"r²SCAN": 0.06, "DD-PBE0": 0.06}}, "ions' part of the static permittivity": {"median": {"r²SCAN": 9.4}, "standard_deviation_over_cells": {"r²SCAN": 1.6}}, "density, in g/cm³": {"mean": {"r²SCAN": 5.81}, "standard_deviation_over_cells": {"r²SCAN": 0.09}}, "mean In–O bond, in Å": {"mean": {"r²SCAN": 2.178}, "standard_deviation_over_cells": {"r²SCAN": 0.011}}, "mean Ga–O bond, in Å": {"mean": {"r²SCAN": 1.893}, "standard_deviation_over_cells": {"r²SCAN": 0.008}}, "mean Zn–O bond, in Å": {"mean": {"r²SCAN": 2.023}, "standard_deviation_over_cells": {"r²SCAN": 0.016}}, "mean number of bonds of In": {"mean": {"r²SCAN": 5.51}, "standard_deviation_over_cells": {"r²SCAN": 0.17}}, "mean number of bonds of Ga": {"mean": {"r²SCAN": 4.36}, "standard_deviation_over_cells": {"r²SCAN": 0.08}}, "mean number of bonds of Zn": {"mean": {"r²SCAN": 4.31}, "standard_deviation_over_cells": {"r²SCAN": 0.18}}, "mean number of bonds of O": {"mean": {"r²SCAN": 3.34}, "standard_deviation_over_cells": {"r²SCAN": 0.05}}}, "ageing_in_r²SCAN": {"trials": 3618, "of_which_lowered_the_cell": 27, "lower_forms_taken": 17, "each_cell's_fall_in_energy_eV": [0.0, 1.17, 0.74, 0.0, 0.28, 0.1, 0.21, 1.3], "like_trials_afterwards_at_random_sites": 192, "falls_of_over_0.04_eV_in_those": []}, "note_on_the_runs": "A run of the ageing, or of its test, holds dozens to hundreds of relaxations, of which only the longest gives the steps and atoms below. A figure in a warning there is one run's.", "run_times": ["anneals by molecular dynamics, and relaxations with a learned potential, and not DFT, 7 runs (174 atoms): 126 to 1,108 s each on one shared H100.", "r²SCAN relaxation of the atoms and the volume, in our DFT code, 9 runs (174 atoms): 35 to 49 s each on 16 vCPUs (AMD EPYC).", "r²SCAN relaxations that age the cell, in our DFT code, 17 runs (173 to 175 atoms): 156 to 1,220 s each on one H200.", "permittivities by perturbation theory, in r²SCAN and then DD-PBE0, in our DFT code, 8 runs (174 atoms): 172 to 200 s each on one H200.", "single points in r²SCAN, TASK, HSE06, HISS, DD-PBE0, DD-RSH-CAM, with the search for lower states, in our DFT code, 8 runs (174 atoms): 191 to 223 s each on one H200.", "G₀W₀ on r²SCAN, in our DFT code, 8 runs (174 atoms): 36 to 50 s each on one H200.", "effective masses by perturbation theory, in r²SCAN, TASK and HSE06, in our DFT code, 8 runs (174 atoms): 21 to 28 s each on one H200.", "r²SCAN relaxations that test the cell's ageing, in our DFT code, 8 runs (173 atoms): 90 to 111 s each on one H200.", "r²SCAN relaxation of the atoms and the volume, in our DFT code, 6 runs (174 atoms): 9 to 14 s each on one H200."]}